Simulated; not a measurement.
{"formula": "Y2Ni4PtGe3", "space_group": "P-4m2", "property": "optical response and colour of a metal", "method": {"name": "r²SCAN", "program": "dft", "known_error": "In our tests on 21 metals, its reflectance near 633 nm missed the measured one by 4 percentage points in the median, but by 19 to 28 in copper, TiN and AuAl₂, and in an earlier test by 38 in VN."}, "notes": ["The spectrum is that of independent particles, without local fields or spin–orbit coupling. The free electrons' damping isn't calculated, but taken as 0.1 eV. The transitions between bands are smeared by 0.1 eV, and their lifetimes, which would smooth peaks and dips, are left out.", "A reflectance is a flat surface's at normal incidence, and the colour is that of its mirror reflection in daylight. They and ε are means over polarisations. The film is free-standing and has that mean ε, and the sunlight is AM1.5G. The sphere is far smaller than the wavelength, and a value for a range is a mean over photon energy.", "The lowest plasmon is taken as the first energy at which ε₁ rises through zero with an ε₂ under 2, or under 5 if that zero is sharp. The strongest peak of energy loss can lie far higher. Over 8 eV ε₁ often grazes zero, so the plasmon can be many eV wide, and another zero could have counted. Its energy hasn't been tested against measurement."], "structure": {"cell": {"a": 4.002, "c": 9.948}, "sites": [["Y", "2g", 0, 0.5, 0.2506], ["Ni", "1a", 0, 0, 0], ["Ni", "1b", 0.5, 0.5, 0], ["Ni", "2g", 0, 0.5, 0.6436], ["Pt", "1c", 0.5, 0.5, 0.5], ["Ge", "1d", 0, 0, 0.5], ["Ge", "2g", 0, 0.5, 0.8742]], "relaxed_in": "r²SCAN", "starting_structure": "a calculated one from the Alexandria database"}, "values": {"unscreened_plasma_energy_of_free_electrons_eV": 4.44, "least_unscreened_plasma_energy_over_polarisations_eV": 3.08, "polarisation_of_plasmon_and_onset": "across c", "lowest_plasmon_eV": 15.71, "interband_onset_eV": null, "reflectance_percent": {"450 nm": 48, "550 nm": 53, "633 nm": 58, "650 nm": 57}, "permittivity_at_633_nm": {"ε1": -5.2, "ε2": 17}, "interband_ε2": {"0.5 eV": 72, "0.75 eV": 40, "1 eV": 29, "1.25 eV": 21, "1.5 eV": 17, "2 eV": 16, "3 eV": 8.0, "5 eV": 8.0}, "plasmonic_quality_−ε1/ε2_at_633_nm": 0.3, "colour_CIELAB": {"L*": 78, "a*": 1, "b*": 6, "C*": 6}, "sunlight_absorbed_by_an_opaque_piece_percent": 39, "daylight_through_a_10_nm_film_percent": 31, "width_of_hyperbolic_range_eV": 0.0, "absorption_of_a_small_sphere_in_water_um2_per_um3": {"400 to 700 nm": 23, "700 to 1350 nm": 6.3}, "mean_interband_ε2_from_800_to_2500_nm": 32}, "ground_state": {"method": "r²SCAN", "program": "dft", "energy_above_hull_meV_per_atom": 72, "magnetic_order": "none"}, "notes_on_the_results": {"notes": ["The free electrons' plasma energy is 4.44 eV (5.0 across c and 3.1 along c). The plasmon is given for light polarised across c, where the crystal conducts best. That polarisation's ε₁ first rises through zero at 3.28 eV, but with an ε₂ of 8.3 that is too damped to count as a plasmon. The lowest zero that is sharp, or has little loss, is the plasmon at 15.71 eV.", "For light polarised across c, the ε₂ of the transitions between bands is already over 1 at 0.3 eV, the lowest energy that is looked at, so no onset is given. A clear window, in which it stays under 1 just above the plasmon, is looked for only where the plasmon lies under 5 eV.", "At 633 nm, depending on the polarisation, it reflects 57% across c and 60% along c, a contrast of 3 points.", "The absorption of a small sphere of it in water has no strong, clear peak between 0.5 and 5 eV, but rises to 54 μm² per μm³ by 5 eV. The sphere's plasmon needs ε₁ near −3.5 and a small ε₂.", "From 4.98 eV to 5.40 eV, ε₁ is negative for one polarisation and positive for another, and that is the widest of several such stretches. But to count as hyperbolic it has to be larger in size than ε₂ in both, and no such range is 0.05 eV wide. Within that stretch it comes nearest at 5.20 eV, where ε is 0.50 + 7.6i across c and −0.48 + 7.8i along c."]}, "run_times": {"this_property": ["r²SCAN single point with independent-particle optics (10 atoms, 384 k-points, 192-point k-mesh for the optics, 165 bands, k·p interpolation between the k-points): 75 s on 4 vCPUs (AMD EPYC)."]}}